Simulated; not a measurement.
{"material": "amorphous SiO₂/largely crystalline HfO₂ with an oxide layer of La, at 10.9×10¹⁴ cations/cm²", "family": "thinner and thicker dipole layers between amorphous silica and largely crystalline hafnia", "design": {"dopant": "La", "codopant": null, "share": 50, "cations": 12}, "added_cations_1e14_per_cm2": {"La": 10.88}, "method": "Learned potentials made this structure. NEP89 quenched the two films, and PET-MAD relaxed them, and then, with every mass set to 25 u, melted the middle of the stack at 5000 K, held it at 3200 K for 4.5 ps, cooled it to 1400 K in 9 ps and then to 100 K, and relaxed it. r²SCAN at 500 eV (PAW, Γ point, dipole correction) then relaxed it for up to 12 steps, towards 0.12 eV/Å. Atoms tagged 0 stayed where the potentials put them, and those tagged 2 moved as one body. The undoped stacks' and crystalline oxides' values were calculated beforehand in the DFT code, with the same PAW files. A threshold shift is the vacuum step of a blank, which is the same stack with a layer of HfO₂, less this stack's. The blank's layer has as many cations as this one. What HSE06 adds to the blank is taken from a blank with eight. No cell was tested for whether bonds still join the silica to the hafnia.", "check_against_measurements": "At this dose the method failed its check. With La, Al and Y, mean shifts from the blank were 0.37 V off, where predicting no shift gives 0.29, though the three came out in the measured order. From the stack with no layer, which wasn't the check's zero, they were 0.20 V off. The measured values were interpolated or scaled from other doses, and the other elements and quantities are unchecked at this one. Measured with La alone, in other stacks: −55 mV for each 10¹⁴/cm² (Suarez-Segovia et al., IEEE Electron Device Letters), and −0.35 V from a cap of unknown dose (Sato et al., VLSI Symposium 2008).", "limits": "There is no silicon channel, gate metal or fixed charge, and the layer was put at the interface by hand. The potentials have no explicit long-range electrostatics. PET-MAD's energies favour large dipoles more than r²SCAN's do, so it probably exaggerates differences between layers. The slab's free faces can set its gap. The melt's height is fixed by an assumed volume for each oxide, which the added thickness mostly repeats.", "note": "This is one small glass. Its step scatters from glass to glass by 0.6 to 1.2 V, depending on the layer, so only the mean of many is a prediction. A state's shares are as the DFT code divides it among the atoms, and another division would give other shares.", "zero_of_the_shifts": "The blank only adds HfO₂ to HfO₂, which should shift nothing, yet its vacuum step lies 0.41 ± 0.05 V from that of the stack with no layer, for an unknown cause. So the zero of these shifts is unsure by about that much, and those from the blank were mostly more negative than the measured ones.", "threshold_shift_of_all_cells_V": {"mean": -0.911, "standard_error": 0.063, "cells": 128, "mean_from_the_stack_with_no_layer": -0.501}, "r2SCAN": {"vacuum_step_hafnia_less_silica_eV": -0.11, "slab_gap_eV": 4.035, "highest_filled_state_shares": {"Si": 0.0, "O": 0.95, "Hf": 0.04, "La": 0.01}, "lowest_empty_state_shares": {"Si": 0.02, "O": 0.46, "Hf": 0.19, "La": 0.34}, "threshold_shift_V": -1.733, "largest_force_left_eV_per_angstrom": 0.094, "dopants": {"La": {"effective_coordination_number": 5.76, "oxygen_bond_angstrom": 2.431, "share_of_its_oxygens_on_Si": 0.23, "share_of_its_oxygens_on_Hf": 0.67}}, "Si_O_Si_bridges": 44, "oxygens_on_one_Si": 8, "O_O_bonds": 0}, "structure_from_the_learned_potentials": {"cell_angstrom": [10.5, 10.5, 31.0], "elements": "Si O O O O Si O Si O O O O O O O O Si O O O O Si Si O Si Si Si Si O O O O O O O O O Si O O O Si Si O O O Si O Si Si Si Si O O Si O O O O O O O Si Si O O Si Si O Si O O Hf O O O Hf O O Hf O Hf Hf Hf O O O Hf Hf Hf O O O O O O O O O O O Hf O Hf Hf O O O Hf Hf O Hf O Hf O O O O O Hf Hf O O O O O Hf O O O O Hf Hf O Hf O O O O O O O Hf Hf La O La O La La O O O La La O O La La O La O O La O O O La O O O O O La", "tags": "111110011001101000000000011101110111111111001001100110110110101100000001212111111121211212121212122122221121111111212222212221112212211122221222111111111111111111111111111111", "positions_angstrom": [[4.627, 10.002, 11.968], [3.643, 6.543, 13.608], [8.427, 8.579, 12.753], [4.653, 8.395, 11.96], [4.232, 0.015, 10.46], [8.188, 0.898, 6.768], [1.486, 5.811, 5.119], [1.07, 6.328, 11.221], [0.11, 7.951, 16.684], [5.612, 6.841, 7.115], [10.018, 4.666, 8.378], [7.648, 0.038, 14.742], [0.523, 2.242, 11.901], [2.063, 1.444, 7.739], [8.877, 9.068, 10.129], [3.98, 1.221, 5.79], [5.26, 0.381, 6.361], [0.76, 6.857, 7.434], [5.217, 0.581, 7.961], [10.128, 4.132, 5.872], [8.543, 2.496, 7.094], [6.962, 6.324, 7.914], [1.515, 7.2, 6.028], [6.756, 0.891, 5.956], [4.861, 9.972, 9.069], [3.9, 6.991, 12.094], [0.368, 0.974, 10.908], [6.648, 0.806, 13.739], [9.312, 0.175, 5.793], [6.486, 4.0, 11.503], [7.265, 6.443, 11.95], [6.606, 5.646, 9.375], [3.102, 7.544, 6.242], [10.417, 7.456, 11.501], [2.377, 7.175, 11.581], [3.575, 0.012, 13.087], [6.275, 9.376, 9.639], [10.472, 3.678, 12.581], [1.601, 0.211, 10.115], [10.229, 1.443, 9.451], [8.985, 3.91, 12.005], [3.715, 1.024, 14.387], [1.259, 4.335, 5.832], [4.125, 8.691, 8.376], [1.358, 5.754, 9.762], [7.865, 5.227, 7.048], [2.407, 1.551, 6.108], [9.007, 6.632, 14.28], [7.76, 7.159, 13.356], [0.943, 5.465, 8.255], [9.067, 4.085, 7.127], [7.73, 9.154, 9.021], [7.588, 1.982, 13.041], [0.387, 9.993, 7.658], [9.479, 8.799, 11.56], [6.097, 10.479, 12.449], [1.448, 0.438, 5.412], [10.195, 10.289, 11.848], [0.826, 5.059, 12.239], [7.754, 7.709, 8.346], [10.394, 3.347, 14.148], [8.077, 10.421, 8.113], [7.523, 3.598, 12.698], [6.3, 5.531, 10.976], [0.643, 8.482, 5.475], [5.111, 9.277, 6.036], [0.287, 9.986, 6.034], [4.492, 8.036, 6.92], [2.027, 2.975, 5.375], [0.948, 0.635, 8.659], [1.867, 4.512, 7.335], [4.744, 5.936, 11.209], [8.578, 9.806, 24.343], [3.761, 4.659, 20.231], [4.697, 9.8, 25.829], [8.804, 2.749, 22.258], [10.312, 8.084, 21.71], [3.518, 7.856, 16.13], [1.116, 4.96, 20.123], [2.513, 6.353, 20.608], [3.228, 9.627, 18.29], [4.277, 7.916, 18.053], [0.743, 1.045, 25.44], [2.417, 9.801, 20.318], [7.463, 1.058, 24.06], [8.937, 6.308, 22.15], [6.54, 7.381, 14.421], [5.994, 1.052, 25.453], [10.32, 4.657, 21.758], [3.335, 6.291, 24.349], [3.704, 2.781, 22.171], [1.888, 9.793, 25.867], [3.988, 8.015, 20.189], [4.697, 6.294, 25.831], [6.066, 9.11, 18.19], [1.889, 6.29, 25.868], [0.788, 2.761, 21.714], [7.142, 6.306, 25.881], [1.892, 2.791, 25.867], [3.767, 0.907, 20.116], [4.747, 4.55, 23.866], [0.745, 8.043, 25.444], [4.743, 1.048, 23.868], [0.744, 4.543, 25.443], [9.743, 1.739, 17.99], [1.355, 8.003, 20.073], [4.7, 2.802, 25.822], [4.04, 4.844, 15.876], [7.618, 2.846, 20.582], [5.055, 8.111, 21.886], [3.668, 6.293, 22.271], [4.998, 1.09, 21.698], [0.621, 9.482, 14.556], [10.206, 1.069, 21.792], [9.99, 1.057, 23.856], [6.097, 6.424, 21.594], [9.994, 8.051, 23.86], [4.747, 8.042, 23.871], [9.947, 9.806, 25.814], [5.994, 4.553, 25.455], [8.58, 6.306, 24.349], [0.929, 9.929, 21.754], [7.465, 8.054, 24.063], [7.143, 2.804, 25.875], [7.14, 9.804, 25.872], [9.011, 4.386, 20.201], [5.028, 4.49, 21.763], [8.913, 9.84, 22.144], [2.216, 1.043, 24.052], [9.948, 6.301, 25.822], [1.128, 0.594, 19.298], [8.578, 2.807, 24.344], [3.333, 9.794, 24.35], [6.203, 2.788, 22.044], [4.758, 6.56, 15.285], [6.12, 9.743, 21.584], [9.992, 4.554, 23.86], [2.221, 8.041, 24.059], [7.465, 4.56, 24.065], [2.217, 4.542, 24.054], [3.433, 0.374, 15.847], [9.951, 2.802, 25.816], [5.996, 8.05, 25.458], [3.333, 2.794, 24.345], [1.407, 9.872, 16.828], [8.213, 2.8, 17.421], [1.977, 3.376, 15.952], [8.959, 10.261, 17.708], [0.362, 6.132, 18.122], [7.785, 9.898, 19.868], [5.666, 6.628, 17.196], [0.63, 5.358, 15.95], [0.566, 3.298, 18.028], [4.822, 4.587, 18.072], [9.894, 0.808, 14.201], [2.72, 2.237, 14.146], [0.975, 6.411, 22.074], [8.145, 8.422, 16.527], [0.89, 7.202, 14.56], [7.271, 4.357, 14.078], [8.742, 4.543, 15.833], [8.545, 6.252, 17.524], [9.104, 1.422, 20.035], [2.18, 2.796, 19.824], [0.287, 1.359, 16.246], [6.319, 4.304, 19.976], [3.586, 2.691, 17.791], [4.89, 0.778, 17.831], [9.205, 8.003, 20.021], [5.338, 1.429, 14.487], [2.997, 6.345, 18.448], [6.348, 1.357, 19.897], [3.587, 9.786, 22.178], [7.729, 6.239, 19.964]]}, "structure_after_r2SCAN": {"cell_angstrom": [10.5, 10.5, 31.0], "elements": "Si O O O O Si O Si O O O O O O O O Si O O O O Si Si O Si Si Si Si O O O O O O O O O Si O O O Si Si O O O Si O Si Si Si Si O O Si O O O O O O O Si Si O O Si Si O Si O O Hf O O O Hf O O Hf O Hf Hf Hf O O O Hf Hf Hf O O O O O O O O O O O Hf O Hf Hf O O O Hf Hf O Hf O Hf O O O O O Hf Hf O O O O O Hf O O O O Hf Hf O Hf O O O O O O O Hf Hf La O La O La La O O O La La O O La La O La O O La O O O La O O O O O La", "tags": "111110011001101000000000011101110111111111001001100110110110101100000001212111111121211212121212122122221121111111212222212221112212211122221222111111111111111111111111111111", "positions_angstrom": [[4.785, 10.042, 11.957], [3.709, 6.745, 13.647], [8.543, 8.614, 12.678], [4.803, 8.435, 11.912], [4.287, 0.046, 10.47], [8.188, 0.898, 6.768], [1.486, 5.811, 5.119], [1.21, 6.396, 11.184], [0.511, 7.999, 16.65], [5.612, 6.841, 7.115], [10.018, 4.666, 8.378], [7.887, 0.046, 14.664], [0.757, 2.299, 11.843], [2.063, 1.444, 7.739], [8.95, 9.1, 10.091], [3.98, 1.221, 5.79], [5.26, 0.381, 6.361], [0.76, 6.857, 7.434], [5.217, 0.581, 7.961], [10.128, 4.132, 5.872], [8.543, 2.496, 7.094], [6.962, 6.324, 7.914], [1.515, 7.2, 6.028], [6.756, 0.891, 5.956], [4.861, 9.972, 9.069], [4.045, 7.044, 12.106], [0.471, 1.022, 10.907], [6.897, 0.811, 13.646], [9.312, 0.175, 5.793], [6.679, 3.976, 11.463], [7.502, 6.42, 11.871], [6.62, 5.645, 9.368], [3.102, 7.544, 6.242], [10.599, 7.569, 11.44], [2.56, 7.189, 11.482], [3.795, 0.052, 13.131], [6.286, 9.368, 9.618], [10.678, 3.728, 12.514], [1.642, 0.194, 10.08], [10.276, 1.478, 9.465], [9.204, 3.914, 11.888], [3.992, 1.2, 14.307], [1.259, 4.335, 5.832], [4.125, 8.691, 8.376], [1.412, 5.77, 9.732], [7.865, 5.227, 7.048], [2.407, 1.551, 6.108], [9.246, 6.709, 14.187], [7.971, 7.173, 13.27], [0.943, 5.465, 8.255], [9.067, 4.085, 7.127], [7.754, 9.152, 9.03], [7.844, 1.97, 12.935], [0.387, 9.993, 7.658], [9.601, 8.87, 11.515], [6.283, 10.507, 12.366], [1.448, 0.438, 5.412], [10.273, 10.366, 11.844], [0.994, 5.135, 12.208], [7.754, 7.709, 8.346], [10.6, 3.409, 14.077], [8.077, 10.421, 8.113], [7.765, 3.589, 12.621], [6.45, 5.516, 10.991], [0.643, 8.482, 5.475], [5.111, 9.277, 6.036], [0.287, 9.986, 6.034], [4.492, 8.036, 6.92], [2.027, 2.975, 5.375], [0.948, 0.635, 8.659], [1.867, 4.512, 7.335], [4.92, 5.917, 11.356], [9.074, 10.113, 24.267], [4.221, 4.97, 20.178], [5.193, 10.106, 25.753], [9.278, 3.063, 22.173], [10.748, 8.368, 21.626], [3.823, 8.162, 16.098], [1.578, 5.218, 20.082], [2.943, 6.653, 20.554], [3.595, 9.898, 18.248], [4.656, 8.192, 17.993], [1.239, 1.352, 25.364], [2.853, 10.084, 20.303], [7.959, 1.364, 23.984], [9.402, 6.597, 22.064], [6.727, 7.393, 14.281], [6.491, 1.359, 25.378], [10.767, 4.93, 21.689], [3.831, 6.597, 24.273], [4.18, 3.076, 22.076], [2.384, 10.099, 25.792], [4.41, 8.305, 20.118], [5.194, 6.601, 25.755], [6.477, 9.378, 18.115], [2.386, 6.596, 25.792], [1.243, 3.039, 21.665], [7.639, 6.613, 25.806], [2.389, 3.098, 25.791], [4.213, 1.171, 20.055], [5.244, 4.856, 23.79], [1.242, 8.35, 25.369], [5.24, 1.354, 23.792], [1.241, 4.849, 25.368], [10.248, 1.969, 17.942], [1.783, 8.309, 20.047], [5.196, 3.108, 25.747], [4.403, 5.053, 15.82], [8.074, 3.135, 20.511], [5.501, 8.41, 21.809], [4.13, 6.61, 22.199], [5.475, 1.389, 21.622], [0.737, 9.582, 14.587], [10.668, 1.338, 21.707], [10.486, 1.364, 23.78], [6.542, 6.729, 21.495], [10.491, 8.358, 23.785], [5.244, 8.349, 23.795], [10.444, 10.113, 25.738], [6.49, 4.859, 25.38], [9.077, 6.612, 24.273], [1.396, 10.212, 21.747], [7.962, 8.361, 23.987], [7.639, 3.11, 25.8], [7.636, 10.11, 25.797], [9.482, 4.664, 20.096], [5.504, 4.799, 21.689], [9.374, 10.146, 22.055], [2.713, 1.349, 23.976], [10.445, 6.607, 25.746], [1.529, 0.898, 19.323], [9.075, 3.113, 24.269], [3.83, 10.1, 24.274], [6.681, 3.086, 21.983], [4.997, 6.8, 15.241], [6.574, 10.038, 21.489], [10.488, 4.861, 23.784], [2.717, 8.348, 23.983], [7.961, 4.866, 23.989], [2.713, 4.849, 23.978], [3.608, 0.742, 15.816], [10.447, 3.109, 25.74], [6.492, 8.356, 25.382], [3.829, 3.101, 24.27], [1.698, 9.986, 16.847], [8.702, 2.959, 17.292], [2.427, 3.466, 15.854], [9.514, 10.452, 17.566], [0.767, 6.118, 18.027], [8.211, 10.195, 19.766], [5.998, 6.912, 17.082], [1.008, 5.441, 15.79], [1.023, 3.546, 17.97], [5.243, 4.869, 18.021], [10.103, 0.935, 14.272], [3.144, 2.488, 13.927], [1.429, 6.695, 22.012], [8.599, 8.552, 16.475], [1.211, 7.315, 14.496], [7.567, 4.349, 14.004], [9.086, 4.67, 15.708], [8.892, 6.4, 17.434], [9.526, 1.696, 19.951], [2.665, 3.07, 19.829], [0.747, 1.562, 16.188], [6.774, 4.586, 19.902], [4.021, 2.976, 17.748], [5.229, 1.025, 17.775], [9.622, 8.307, 19.936], [5.634, 1.466, 14.43], [3.396, 6.614, 18.394], [6.773, 1.668, 19.807], [4.058, 10.08, 22.114], [8.181, 6.519, 19.88]]}, "run_times": ["melt and quench of 2 cells with the learned potential PET-MAD, 64 runs (174 atoms): 2,395 to 6,739 s each on 4 vCPUs (AMD EPYC, Intel Xeon).", "r²SCAN relaxation, 128 runs (174 atoms): 139 to 1,175 s each on 16 vCPUs (AMD EPYC, Intel Xeon).", "HSE06 single point, 4 runs (174 atoms): 492 to 1,382 s each on 16 vCPUs (AMD EPYC, Intel Xeon)."]}